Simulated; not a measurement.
{"formula": "PbI2", "space_group": "R-3m", "property": "Seebeck coefficient against doping and temperature", "of": {"carriers": "electrons"}, "method": {"name": "Boltzmann equation at a constant relaxation time, on HSE06's bands with spin–orbit coupling, as our own script fitted them to its levels and r²SCAN's", "program": "The DFT code and BoltzTraP2 26.3.1", "known_error": "In our only tests with gaps over 1 eV in r²SCAN, on three oxides and TiCoSb, whose gaps reach 2.2 eV, it fell short of all 14 measured coefficients, typically by a third."}, "notes": ["BoltzTraP2 interpolated the bands from 127 k-points that symmetry leaves distinct, and misses further points near the edges by about 1 meV.", "Each mass is that of one parabolic band with as many electrons and the same conductivity or Seebeck coefficient.", "While one sign of carrier conducts, the coefficient depends on how the relaxation time changes with energy, and not on its length. The second set of values has scattering in proportion to the density of states, which in doped crystals missed measurements by more, nearly always falling short, and sometimes had the wrong sign.", "The highest power factor is sought among the dopings of 10¹⁷ to 10²¹ per cm³ that give the coefficient the carriers' own sign, and leave the Fermi level within 0.5 eV of the gap.", "Doping only moves the Fermi level in the static crystal's bands, which is crude at 10²¹ per cm³. Phonon drag and polarons are left out, and whether the crystal can be so doped or so heated isn't calculated.", "The remaining notes are on the crystal's structure and ground state.", "Without spin–orbit coupling, the gap in r²SCAN+rVV10 of a halide of Tl or Pb is typically about 10% too narrow.", "With spin–orbit coupling a gap in r²SCAN+rVV10 is usually too narrow, so it needn't be nearer the real one than the gap without."], "caution": "Some of these results are doubtful; see the notes after them.", "structure": {"cell": {"a": 4.561, "c": 21.282}, "sites": [["Pb", "3a", 0, 0, 0], ["I", "6c", 0, 0, 0.245]], "relaxed_in": "r²SCAN+rVV10", "starting_structure": "a measured one from the Crystallography Open Database"}, "values": {"net_doping_per_cm3": [1e+18, 1e+19, 1e+20, 1e+21], "seebeck_coefficient_microvolt_per_K": {"300 K": [-444, -253, -101, -16], "600 K": [-543, -346, -163, -34], "900 K": [-593, -395, -204, -53]}, "seebeck_coefficient_with_scattering_by_density_of_states_microvolt_per_K": {"300 K": [-370, -183, -59, -2], "600 K": [-478, -284, -118, -7], "900 K": [-538, -342, -159, -15]}, "seebeck_coefficient_by_axis_microvolt_per_K": {"a": {"300 K": [-446, -255, -102, -15], "600 K": [-544, -348, -164, -32], "900 K": [-593, -396, -204, -50]}, "c": {"300 K": [-392, -196, -6, -84], "600 K": [-460, -262, -76, -149], "900 K": [-553, -358, -203, -194]}}, "conductivity_over_relaxation_time_1e18_per_ohm_m_s": {"300 K": [0.065, 0.63, 5.4, 31], "600 K": [0.054, 0.54, 4.9, 30], "900 K": [0.047, 0.47, 4.4, 29]}, "conductivity_over_relaxation_time_by_axis_1e18_per_ohm_m_s": {"a": {"300 K": [0.094, 0.92, 8.0, 45], "600 K": [0.08, 0.79, 7.3, 44], "900 K": [0.07, 0.7, 6.6, 43]}, "c": {"300 K": [0.0056, 0.051, 0.21, 1.3], "600 K": [0.0027, 0.025, 0.14, 1.6], "900 K": [0.0017, 0.016, 0.12, 2.0]}}, "fermi_level_above_the_conduction_band_bottom_eV": {"300 K": [-0.07, 0.0, 0.1, 0.41], "600 K": [-0.2, -0.08, 0.07, 0.41], "900 K": [-0.35, -0.17, 0.03, 0.4]}, "conductivity_mass_in_electron_masses": {"300 K": [0.44, 0.45, 0.52, 0.92], "600 K": [0.52, 0.53, 0.57, 0.94], "900 K": [0.59, 0.6, 0.64, 0.97]}, "seebeck_mass_in_electron_masses": {"300 K": [0.68, 0.7, 0.79, 0.54], "600 K": [0.73, 0.74, 0.74, 0.57], "900 K": [0.72, 0.72, 0.71, 0.6]}, "highest_power_factor_over_relaxation_time_1e10_W_per_m_K2_s": {"300 K": 5.8, "600 K": 13, "900 K": 19}, "doping_at_that_power_factor_per_cm3": {"300 K": 6e+19, "600 K": 1e+20, "900 K": 2e+20}, "seebeck_coefficient_at_that_power_factor_microvolt_per_K": {"300 K": -129, "600 K": -160, "900 K": -168}, "gap_of_these_bands_eV": 2.07}, "ground_state": {"method": "r²SCAN+rVV10", "program": "dft", "energy_above_hull_meV_per_atom": 0, "magnetic_order": "none"}, "notes_on_the_results": {"notes": ["The bands are r²SCAN's, corrected by a fit to HSE06's own levels at 56 k-points. Near the edges the fit misses a point that is left out of it by about 1 meV, on average.", "The bands have a gap of 2.07 eV, against a gap of 1.77 eV in r²SCAN with spin–orbit coupling.", "Within 0.3 eV of their bottom, the conduction bands have minima at the zone-boundary point k = (0, 0, 1.5) (one valley). Here k is in the reciprocal axes of the conventional cell. Valleys with a barrier of under 15 meV between them count as one.", "The values without an axis are for grains of all orientations side by side. It can conduct under 5% as well along c as it does at best, so the coefficient there is of little use."]}, "run_times": {"this_property": ["r²SCAN single point, 2 runs (3 atoms): 7 s (108 k-points) and 9 s (320 k-points) on 4 vCPUs (Intel Xeon).", "r²SCAN single point with band energies, 2 runs (3 atoms, 108 k-points): 8 s (bands at 12 k-points) and 11 s (bands at 68 k-points) on 4 vCPUs (Intel Xeon).", "r²SCAN+SOC single point with band energies, 3 runs (3 atoms, 108 k-points): from 14 s (bands at 8 k-points) to 24 s (bands at 40 k-points) on 4 vCPUs (Intel Xeon), summing to 55 s.", "r²SCAN+SOC single point with band energies (3 atoms, 108 k-points, bands at 114 k-points): 12 s on 16 vCPUs (Intel Xeon).", "Gaussian-process model of a hybrid's correction to the bands, 3 runs: 2 s each on 4 vCPUs (AMD EPYC), summing to 6 s.", "HSE06+SOC single point with band energies, 2 runs (3 atoms, 49 k-points, light settings): 70 s (bands at 20 k-points) and 82 s (bands at 28 k-points) on 16 vCPUs (Intel Xeon).", "BoltzTraP2, band interpolation and Boltzmann transport (3 atoms, 5 bands, 127 irreducible k-points): 5 s on 4 vCPUs (AMD EPYC).", "BoltzTraP2, band interpolation and search for valleys (3 atoms, 5 bands, 127 irreducible k-points): 3 s on 4 vCPUs (AMD EPYC).", "Together these used 51 vCPU-minutes."]}}